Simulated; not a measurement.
{"formula": "NaBeAs", "space_group": "P6_3/mmc", "property": "Seebeck coefficient against doping and temperature", "of": {"carriers": "holes"}, "method": {"name": "Boltzmann equation at a constant relaxation time, on r²SCAN's bands with spin–orbit coupling", "program": "Our DFT code and BoltzTraP2 26.3.1", "known_error": "In our only tests with gaps over 1 eV in r²SCAN, on three oxides and TiCoSb, whose gaps reach 2.2 eV, it fell short of all 14 measured coefficients, typically by a third. Our checks add no k-points between the lines that a note describes, so a value can occasionally be off by several times what they show, above all where many bands cross near an edge, as in a supercell."}, "notes": ["Each mass is that of one parabolic band with as many holes and the same conductivity or Seebeck coefficient.", "While one sign of carrier conducts, the coefficient depends on how the relaxation time changes with energy, and not on its length. The second set of values has scattering in proportion to the density of states, which in doped crystals missed measurements by more, nearly always falling short, and sometimes had the wrong sign.", "Doping only moves the Fermi level in the static crystal's bands, which is crude at 10²¹ per cm³. Phonon drag and polarons are left out, and whether the crystal can be so doped or so heated isn't calculated.", "The remaining notes are on the crystal's structure and ground state.", "The gap in r²SCAN is typically 20 to 30% too narrow, by our tests."], "caution": "Some of these results are doubtful; see the notes after them.", "values": {"net_doping_per_cm3": [1e+18, 1e+19, 1e+20, 1e+21], "seebeck_coefficient_microvolt_per_K": {"300 K": [456, 264, 113, 47], "600 K": [577, 381, 204, 85], "900 K": [653, 456, 268, 119]}, "seebeck_coefficient_with_scattering_by_density_of_states_microvolt_per_K": {"300 K": [391, 199, 52, 29], "600 K": [493, 297, 124, 55], "900 K": [563, 366, 184, 73]}, "seebeck_coefficient_by_axis_microvolt_per_K": {"a": {"300 K": [457, 265, 114, 47], "600 K": [578, 382, 204, 85], "900 K": [654, 456, 268, 118]}, "c": {"300 K": [450, 256, null, null], "600 K": [null, null, null, null], "900 K": [null, null, null, null]}}, "conductivity_over_relaxation_time_1e18_per_ohm_m_s": {"300 K": [0.066, 0.64, 5.5, 43], "600 K": [0.055, 0.54, 5.0, 43], "900 K": [0.049, 0.49, 4.7, 43]}, "conductivity_over_relaxation_time_by_axis_1e18_per_ohm_m_s": {"a": {"300 K": [0.097, 0.95, 8.1, 64], "600 K": [0.08, 0.8, 7.5, 65], "900 K": [0.073, 0.72, 7.0, 64]}, "c": {"300 K": [0.004, 0.039, null, null], "600 K": [null, null, null, null], "900 K": [null, null, null, null]}}, "undoped_seebeck_coefficient_microvolt_per_K": {"900 K": null}, "undoped_seebeck_coefficient_with_scattering_by_density_of_states_microvolt_per_K": {"900 K": 570}, "undoped_seebeck_coefficient_by_axis_microvolt_per_K": {"a": {"900 K": 190}, "c": {"900 K": null}}, "undoped_conductivity_over_relaxation_time_1e18_per_ohm_m_s": {"900 K": 0.00096}, "undoped_conductivity_over_relaxation_time_by_axis_1e18_per_ohm_m_s": {"a": {"900 K": 0.0012}, "c": {"900 K": 0.00043}}, "undoped_carriers_of_each_sign_per_cm3": {"900 K": 1e+16}, "fermi_level_below_the_valence_band_top_eV": {"300 K": [-0.07, -0.01, 0.09, 0.3], "600 K": [-0.21, -0.09, 0.05, 0.29], "900 K": [-0.38, -0.2, 0.0, 0.28]}, "conductivity_mass_in_electron_masses": {"300 K": [0.43, 0.44, 0.51, 0.65], "600 K": [0.52, 0.52, 0.56, 0.65], "900 K": [0.57, 0.58, 0.59, 0.65]}, "seebeck_mass_in_electron_masses": {"300 K": [0.75, 0.76, 0.9, 1.6], "600 K": [0.96, 0.97, 1.1, 1.5], "900 K": [1.1, 1.2, 1.2, 1.5]}, "highest_power_factor_over_relaxation_time_1e10_W_per_m_K2_s": {"300 K": 9.4, "600 K": 32, "900 K": 61}, "doping_at_that_power_factor_per_cm3": {"300 K": 1e+21, "600 K": 9e+20, "900 K": 1e+21}, "seebeck_coefficient_at_that_power_factor_microvolt_per_K": {"300 K": 47, "600 K": 90, "900 K": 119}, "with_a_coefficient_of_at_least_100_microvolt_per_K": {"highest_power_factor_over_relaxation_time_1e10_W_per_m_K2_s": {"300 K": 7.2, "600 K": 31}, "doping_at_that_power_factor_per_cm3": {"300 K": 1e+20, "600 K": 7e+20}, "seebeck_coefficient_at_that_power_factor_microvolt_per_K": {"300 K": 100, "600 K": 100}}, "gap_of_these_bands_eV": 1.57}, "structure": {"cell": {"a": 3.814, "c": 8.888}, "sites": [["Na", "2a", 0, 0, 0], ["Be", "2c", "1/3", "2/3", 0.25], ["As", "2d", "1/3", "2/3", 0.75]], "relaxed_in": "r²SCAN", "starting_structure": "a measured one from the Crystallography Open Database"}, "ground_state": {"method": "r²SCAN", "program": "our DFT code", "energy_above_hull_meV_per_atom": 0, "magnetic_order": "none"}, "notes_on_the_results": {"notes": ["The bands have a gap of 1.57 eV, against a gap of 1.66 eV without spin–orbit coupling.", "Within 0.3 eV of their top, the valence bands have maxima at Γ (one valley), at A (one valley, 0.07 eV lower), at Γ (one valley, 0.18 eV lower) and at A (one valley, 0.25 eV lower). Valleys with a barrier of under 15 meV between them count as one. Where two bands cross, the interpolation can make the crossing look like a valley.", "The sums count the calculated bands' states within 1.2 eV of the band edges, with BoltzTraP2's limit on the Fermi function's argument (fd._FD_XMAX) set to 60. For the second set, our script finds the mean squared velocity at each energy in bins of 0.005 meV, on up to eight randomly shifted k-meshes.", "BoltzTraP2 interpolated the bands from 554 k-points that symmetry leaves distinct, and misses further points near the edges by about 1 meV. The crystal's lattice planes lie up to 8.9 Å apart, so each k-point near a band edge was put on a line of 20 across the zone, at right angles to those planes. As a check, the sums were repeated with lines of half as many, and with a Fourier series that is smoother from one line to the next, each time with other random shifts. That changes the given tables of Seebeck coefficients and conductivities by 4% or less, with a coefficient's size taken as at least 86 μV/K and at most 500. Any that it changes by over 5%, or doesn't give, is null, as is an axis's coefficient wherever its conductivity is. So is any mass or power factor that rests on one, or itself changes by over 10%, or whose best doping isn't settled.", "The undoped values hang on the gap, and the coefficient above all on the assumption that electrons and holes have the same relaxation time. At 900 K they hold only for a perfect crystal, since a real one's defects can outnumber so few carriers. At 300 and 600 K so few carriers cross the gap that they aren't given.", "The values without an axis are for grains of all orientations side by side. It can conduct under 5% as well along c as it does at best, so the coefficient there is of little use.", "The highest power factor is sought among the dopings of 10¹⁷ to 10²¹ per cm³ that give the coefficient the carriers' own sign, and leave the Fermi level within 0.5 eV of the gap. At 300 and 900 K it is still rising at one of those limits. At 300 and 600 K its coefficient is under 100 μV/K in size, so the carriers' own conduction of heat would leave a poor thermoelectric.", "The remaining notes are on the crystal's structure and ground state.", "An estimate puts this formula's other structure higher. It rests on a stored DFT result in VASP's r²SCAN, shifted by a fit to the scale of our DFT code's r²SCAN. Only the shift depends on a structure that a learned potential relaxed."]}, "run_times": {"this_property": ["Our DFT code, r²SCAN+SOC single point with band energies (6 atoms, 108 k-points, bands at 42 k-points): 17 s on 4 vCPUs (Intel Xeon).", "Our DFT code, r²SCAN+SOC single point with band energies, 2 runs (6 atoms, 108 k-points): 12 s (bands at 117 k-points) and 19 s (bands at 126 k-points) on 16 vCPUs (Intel Xeon).", "Our DFT code, r²SCAN+SOC single point with band energies, 2 runs (6 atoms, 108 k-points): 40 s (bands at 157 k-points) and 66 s (bands at 158 k-points) on 4 vCPUs (Intel Xeon).", "BoltzTraP2, band interpolation and Boltzmann transport, 3 runs (6 atoms, 6 bands): from 13 s to 16 s (both of those: 554 irreducible k-points) on 4 vCPUs (AMD EPYC), summing to 44 s.", "BoltzTraP2, band interpolation and search for valleys (6 atoms, 6 bands, 245 irreducible k-points): 6 s on 4 vCPUs (AMD EPYC).", "Together these used 20 vCPU-minutes."]}}